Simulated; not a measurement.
{"formula": "C18H17NO3S", "space_group": "P-1", "property": "electric field gradients and quadrupole couplings", "method": {"name": "r²SCAN+rVV10", "program": "dft", "known_error": "In our tests on 74 crystals, 83 quadrupole couplings of various elements lay typically 10% from the measured ones, and within 25% four times in five, though small ones can be far off."}, "notes": ["The gradients are for atoms at rest. Vzz is the tensor's principal value of largest size. A coupling is the size of eQVzz/h, for the isotope's tabulated quadrupole moment Q (Stone, IAEA, INDC(NDS)-0833, 2021). A site's number counts its element's sites in the structure's order.", "Our tests had no ²H, and no ¹⁴N in a molecule. Where water or a CH₃, NH₃ or NH₄ group turns, a measured coupling is an average, and can be far smaller.", "The remaining notes are on the crystal's structure and ground state.", "In a crystal of molecules, the gap in r²SCAN+rVV10 was typically 35 to 45% narrower than by G₀W₀ in our tests."], "caution": "Some of these results are doubtful; see the notes after them.", "values": {"sites": {"C1": {"Vzz_1e21_V_per_m2": -2.58, "asymmetry": 0.06}, "C2": {"Vzz_1e21_V_per_m2": 2.56, "asymmetry": 0.37}, "C3": {"Vzz_1e21_V_per_m2": 1.91, "asymmetry": 0.28}, "C4": {"Vzz_1e21_V_per_m2": 1.75, "asymmetry": 0.13}, "C5": {"Vzz_1e21_V_per_m2": -1.89, "asymmetry": 0.25}, "C6": {"Vzz_1e21_V_per_m2": -3.01, "asymmetry": 0.52}, "C7": {"Vzz_1e21_V_per_m2": -3.08, "asymmetry": 0.29}, "C8": {"Vzz_1e21_V_per_m2": 2.26, "asymmetry": 0.51}, "C9": {"Vzz_1e21_V_per_m2": 2.72, "asymmetry": 0.16}, "C10": {"Vzz_1e21_V_per_m2": 2.34, "asymmetry": 0.14}, "C11": {"Vzz_1e21_V_per_m2": 4.34, "asymmetry": 0.01}, "C12": {"Vzz_1e21_V_per_m2": 3.11, "asymmetry": 0.8}, "C13": {"Vzz_1e21_V_per_m2": 2.02, "asymmetry": 0.36}, "C14": {"Vzz_1e21_V_per_m2": 3.27, "asymmetry": 0.12}, "C15": {"Vzz_1e21_V_per_m2": 4.69, "asymmetry": 0.07}, "C16": {"Vzz_1e21_V_per_m2": 1.5, "asymmetry": 0.98}, "C17": {"Vzz_1e21_V_per_m2": 3.28, "asymmetry": 0.27}, "C18": {"Vzz_1e21_V_per_m2": 2.63, "asymmetry": 0.41}, "H1": {"Vzz_1e21_V_per_m2": 2.78, "asymmetry": 0.24, "isotope": "2H", "quadrupole_coupling_size_MHz": 0.192, "highest_NQR_line_MHz": 0.156}, "H2": {"Vzz_1e21_V_per_m2": 2.99, "asymmetry": 0.09, "isotope": "2H", "quadrupole_coupling_size_MHz": 0.207, "highest_NQR_line_MHz": 0.16}, "H3": {"Vzz_1e21_V_per_m2": 2.86, "asymmetry": 0.08, "isotope": "2H", "quadrupole_coupling_size_MHz": 0.198, "highest_NQR_line_MHz": 0.152}, "H4": {"Vzz_1e21_V_per_m2": 2.96, "asymmetry": 0.1, "isotope": "2H", "quadrupole_coupling_size_MHz": 0.205, "highest_NQR_line_MHz": 0.159}, "H5": {"Vzz_1e21_V_per_m2": 2.63, "asymmetry": 0.09, "isotope": "2H", "quadrupole_coupling_size_MHz": 0.182, "highest_NQR_line_MHz": 0.14}, "H6": {"Vzz_1e21_V_per_m2": 2.64, "asymmetry": 0.08, "isotope": "2H", "quadrupole_coupling_size_MHz": 0.183, "highest_NQR_line_MHz": 0.141}, "H7": {"Vzz_1e21_V_per_m2": 2.76, "asymmetry": 0.09, "isotope": "2H", "quadrupole_coupling_size_MHz": 0.191, "highest_NQR_line_MHz": 0.147}, "H8": {"Vzz_1e21_V_per_m2": 2.67, "asymmetry": 0.08, "isotope": "2H", "quadrupole_coupling_size_MHz": 0.185, "highest_NQR_line_MHz": 0.142}, "H9": {"Vzz_1e21_V_per_m2": 2.91, "asymmetry": 0.06, "isotope": "2H", "quadrupole_coupling_size_MHz": 0.201, "highest_NQR_line_MHz": 0.154}, "H10": {"Vzz_1e21_V_per_m2": 2.62, "asymmetry": 0.08, "isotope": "2H", "quadrupole_coupling_size_MHz": 0.181, "highest_NQR_line_MHz": 0.139}, "H11": {"Vzz_1e21_V_per_m2": 2.95, "asymmetry": 0.08, "isotope": "2H", "quadrupole_coupling_size_MHz": 0.204, "highest_NQR_line_MHz": 0.157}, "H12": {"Vzz_1e21_V_per_m2": 2.76, "asymmetry": 0.1, "isotope": "2H", "quadrupole_coupling_size_MHz": 0.191, "highest_NQR_line_MHz": 0.148}, "H13": {"Vzz_1e21_V_per_m2": 2.8, "asymmetry": 0.01, "isotope": "2H", "quadrupole_coupling_size_MHz": 0.193, "highest_NQR_line_MHz": 0.146}, "H14": {"Vzz_1e21_V_per_m2": 2.77, "asymmetry": 0.02, "isotope": "2H", "quadrupole_coupling_size_MHz": 0.192, "highest_NQR_line_MHz": 0.145}, "H15": {"Vzz_1e21_V_per_m2": 2.76, "asymmetry": 0.06, "isotope": "2H", "quadrupole_coupling_size_MHz": 0.191, "highest_NQR_line_MHz": 0.146}, "H16": {"Vzz_1e21_V_per_m2": 2.8, "asymmetry": 0.06, "isotope": "2H", "quadrupole_coupling_size_MHz": 0.193, "highest_NQR_line_MHz": 0.148}, "H17": {"Vzz_1e21_V_per_m2": 2.8, "asymmetry": 0.1, "isotope": "2H", "quadrupole_coupling_size_MHz": 0.194, "highest_NQR_line_MHz": 0.15}, "O1": {"Vzz_1e21_V_per_m2": -13.8, "asymmetry": 0.45, "isotope": "17O", "quadrupole_coupling_size_MHz": 8.55, "highest_NQR_line_MHz": 2.47}, "O2": {"Vzz_1e21_V_per_m2": 17.7, "asymmetry": 0.7, "isotope": "17O", "quadrupole_coupling_size_MHz": 11.0, "highest_NQR_line_MHz": 3.05}, "O3": {"Vzz_1e21_V_per_m2": 17.2, "asymmetry": 0.63, "isotope": "17O", "quadrupole_coupling_size_MHz": 10.7, "highest_NQR_line_MHz": 3.0}, "N": {"Vzz_1e21_V_per_m2": -6.92, "asymmetry": 0.58, "Vzz_axis": "at 85° to the line to its nearest atom, an H", "isotope": "14N", "quadrupole_coupling_size_MHz": 3.42, "highest_NQR_line_MHz": 3.06}, "S": {"Vzz_1e21_V_per_m2": -23.9, "asymmetry": 0.66, "isotope": "33S", "quadrupole_coupling_size_MHz": 40.1, "highest_NQR_line_MHz": 21.5}}}, "structure": {"cell": {"a": 6.876, "b": 10.578, "c": 10.65, "alpha": 91.03, "beta": 99.9, "gamma": 107.06}, "sites": [["C", "2i", 0.008, 0.2199, 0.2094], ["C", "2i", 0.0428, 0.3703, 0.3927], ["C", "2i", 0.0304, 0.8703, 0.357], ["C", "2i", 0.0823, 0.7146, 0.1605], ["C", "2i", 0.0723, 0.7429, 0.6874], ["C", "2i", 0.1017, 0.3209, 0.7945], ["C", "2i", 0.1298, 0.2418, 0.6948], ["C", "2i", 0.2004, 0.3031, 0.1899], ["C", "2i", 0.2345, 0.4478, 0.3741], ["C", "2i", 0.2134, 0.9068, 0.3096], ["C", "2i", 0.2384, 0.5216, 0.926], ["C", "2i", 0.2403, 0.0073, 0.8963], ["C", "2i", 0.2428, 0.8316, 0.2091], ["C", "2i", 0.3129, 0.4143, 0.2704], ["C", "2i", 0.3504, 0.2018, 0.5613], ["C", "2i", 0.4299, 0.0156, 0.846], ["C", "2i", 0.4322, 0.8635, 0.1574], ["C", "2i", 0.4588, 0.8885, 0.8055], ["H", "2i", 0.0265, 0.0993, 0.0654], ["H", "2i", 0.0151, 0.9288, 0.4369], ["H", "2i", 0.0234, 0.605, 0.5283], ["H", "2i", 0.1034, 0.6538, 0.0843], ["H", "2i", 0.1147, 0.5617, 0.8825], ["H", "2i", 0.2041, 0.4777, 1.015], ["H", "2i", 0.2609, 0.2762, 0.1091], ["H", "2i", 0.2483, 0.1995, 0.4698], ["H", "2i", 0.3213, 0.5333, 0.4392], ["H", "2i", 0.3302, 0.1011, 0.5916], ["H", "2i", 0.3375, 0.9908, 0.3579], ["H", "2i", 0.3853, 0.6005, 0.9472], ["H", "2i", 0.3804, 0.1006, 0.1981], ["H", "2i", 0.4092, 0.8121, 0.8705], ["H", "2i", 0.4608, 0.4752, 0.2524], ["H", "2i", 0.47, 0.7799, 0.1183], ["H", "2i", 0.5102, 0.2465, 0.5516], ["O", "2i", 0.226, 0.0997, 0.9639], ["O", "2i", 0.2666, 0.4281, 0.8391], ["O", "2i", 0.3135, 0.2839, 0.6565], ["N", "2i", 0.0758, 0.8927, 0.8772], ["S", "2i", 0.3102, 0.8277, 0.647]], "relaxed_in": "r²SCAN+rVV10", "starting_structure": "a measured one from the Crystallography Open Database"}, "ground_state": {"method": "r²SCAN+rVV10", "program": "dft", "energy_above_hull_meV_per_atom": 216, "magnetic_order": "none"}, "notes_on_the_results": {"notes": ["By Löwdin's projections, N's p orbital along the axis of Vzz holds 1.58 electrons, and the two across it 1.24 each on average. These counts move charge from anions to cations, so they compare only between sites with like neighbours, and to about 0.03 electron. In our tests such counts followed large changes of a gradient, but not always those of about 10%.", "Where the asymmetry is near 1, Vzz's sign and axis say little.", "The remaining notes are on the crystal's structure and ground state.", "Its volume ends 6% smaller than in the measured structure from which it began. The calculation leaves out thermal and zero-point expansion."]}, "run_times": {"this_property": ["r²SCAN+rVV10 single point with electric field gradients (80 atoms, 60 k-points): 51 s on 16 vCPUs (Intel Xeon).", "r²SCAN+rVV10 single point (80 atoms, 60 k-points): 46 s on 16 vCPUs (AMD EPYC).", "Together these used 26 vCPU-minutes."]}}